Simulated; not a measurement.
{"formula": "Mg2SnS4", "space_group": "P4_122", "property": "refractive index and optical absorption", "method": {"name": "r²SCAN by independent particles, moved to HSE06's gap, without excitons, local fields, phonons or spin–orbit coupling", "program": "dft", "known_error": "In our tests on 54 crystals with direct gaps over 1.2 eV, it missed the refractive index measured below the gap by 3% on average, while Abbe numbers were about a quarter too high, and absorption near the edge was often only half the measured."}, "notes": ["The onsets share the error of HSE06's gap. In our tests on 150 semiconductors to which it gave 1 to 4 eV, HSE06 missed the measured gap by 0.3 eV on average, and was up to about 1 eV too narrow in ionic ones.", "Coordinates of k are in the reciprocal axes of the conventional cell.", "The remaining notes are on the crystal's structure and ground state.", "The gap in r²SCAN is typically 20 to 30% too narrow, by our tests."], "caution": "Some of these results are doubtful; see the notes after them.", "structure": {"cell": {"a": 7.545, "c": 10.619}, "sites": [["Mg", "4a", 0, 0.2401, 0], ["Mg", "4c", 0.2529, 0.2529, 0.375], ["Sn", "4b", 0.5, 0.236, 0], ["S", "8d", 0.0136, 0.252, 0.7554], ["S", "8d", 0.253, 0.4789, 0.9913]], "relaxed_in": "r²SCAN", "starting_structure": "a calculated one from the Alexandria database"}, "values": {"refractive_index_at_long_wavelengths": 2.33, "electronic_permittivity": 5.45, "refractive_index_at_589_nm": 2.47, "birefringence_at_long_wavelengths": 0.001, "birefringence_at_589_nm": 0.0, "abbe_number": null, "onset_of_direct_absorption_at_1_per_μm_eV": 2.95, "onset_above_band_gap_eV": 0.48, "onset_of_direct_absorption_at_10_per_μm_eV": 3.25, "direct_absorption_at_589_nm_per_μm": 0, "efficiency_of_an_ideal_solar_cell_0.5_μm_thick_by_direct_absorption_percent": 5.2}, "ground_state": {"method": "r²SCAN", "program": "dft", "energy_above_hull_meV_per_atom": 12, "magnetic_order": "none"}, "notes_on_the_results": {"notes": ["Every transition is moved up by 0.60 eV, which makes the least direct gap 2.56 eV, as in HSE06. The band gap in HSE06 is 2.47 eV, and without phonons nothing is absorbed between the two.", "The transition across r²SCAN's least direct gap, at a point near k = (0, 0, 0.01), is weak: its Kane energy 2|p|²/m is 0.01 eV, as a mean over polarisations (0.02 across c and 0.00 along c). That is summed over the 2 transitions within about 0.03 eV of the lowest. The first transition at that point whose mean Kane energy is 1 eV or more lies 0.40 eV higher.", "Direct absorption that is under 1 per μm, but can still matter in a thick piece, begins at the least direct gap of 2.56 eV.", "The polarisations' onsets lie close together: their spread, from where one reaches 1 per μm to where all do, is 0.06 eV.", "Up to 10 eV, the mean ε₂, smoothed by 0.1 eV, has peaks of 2.9 at 4.5 eV and 11 at 6.8 eV.", "The index rises by 0.1270 from 656 to 486 nm, for an Abbe number of 11.6, which doesn't count, since the crystal absorbs at or near those wavelengths.", "Sunlight (AM1.5G) offers 6.6 mA/cm² above the band gap of 2.47 eV, of which a film 500 nm thick on a mirror, with no reflection at its front, absorbs 2.6 by direct transitions. With only the radiative loss of a perfect absorber with that gap, a film's efficiency would be 5.2%."]}, "run_times": {"this_property": ["HSE06 single point with band energies (28 atoms, 3×3×3 k-mesh, bands at 7 k-points): 68 s on 16 vCPUs (Intel Xeon).", "r²SCAN single point with independent-particle optics (28 atoms, 36 k-points, 18-point k-mesh for the optics, 230 bands, k·p interpolation between the k-points): 75 s on 4 vCPUs (AMD EPYC).", "r²SCAN single point with independent-particle optics (28 atoms, 36 k-points, 1 k-point for the optics, 46 empty bands): 38 s on 4 vCPUs (AMD EPYC).", "Together these used 26 vCPU-minutes."]}}